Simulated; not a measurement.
{"formula": "YAu2ZnGa", "space_group": "I-4m2", "property": "plasma frequency and Fermi velocity", "method": {"name": "r²SCAN", "program": "The DFT code and BoltzTraP2 26.3.1", "known_error": "In our tests on 28 metals, its plasma frequencies missed the measured ones by 13% in the median and were mostly too high, most of all in the magnets Fe and FeSn, at 1.7 and 2.6 times the measured."}, "notes": ["BoltzTraP2 interpolated the bands from 210 irreducible k-points. The sums over the Fermi surface are at 300 K, without spin–orbit coupling. The plasma frequency is Drude's, unscreened. All electrons are taken to have one mean free path λ, which isn't calculated. Correlations that make electrons heavier are left out."], "values": {"plasma_frequency_eV": 6.29, "rms_fermi_velocity_1e5_m_per_s": 8.27, "resistivity_times_mean_free_path_1e-16_ohm_m2": 10.7, "lowest_plasma_frequency_eV": 5.2, "highest_plasma_frequency_eV": 6.77, "resistivity_times_mean_free_path_along_best_axis_1e-16_ohm_m2": 9.27, "resistivity_times_mean_free_path_along_worst_axis_1e-16_ohm_m2": 15.3}, "structure": {"cell": {"a": 3.948, "c": 12.489}, "sites": [["Y", "2a", 0, 0, 0], ["Au", "4e", 0, 0, 0.3906], ["Zn", "2c", 0, 0.5, 0.25], ["Ga", "2d", 0, 0.5, 0.75]], "relaxed_in": "r²SCAN", "starting_structure": "a calculated one from the Alexandria database"}, "ground_state": {"method": "r²SCAN", "program": "dft", "energy_above_hull_meV_per_atom": 36, "magnetic_order": "none"}, "notes_on_the_results": {"notes": ["The plasma frequency is 6.77 eV in the ab plane and 5.20 along c, with a root mean square of 6.29. On their own k-mesh, these sums have 0.43 states per eV and atom at the Fermi level.", "The resistivity times λ is 9.27 × 10⁻¹⁶ Ω m² in the ab plane and 15.3 along c, with a harmonic mean of 10.7."]}, "run_times": {"this_property": ["r²SCAN single point with band energies, 3 runs (5 atoms, 512 k-points): from 13 s (bands at 87 k-points) to 34 s (bands at 320 k-points) on 4 vCPUs (AMD EPYC), summing to 70 s.", "BoltzTraP2, band interpolation and Boltzmann transport, 2 runs (5 atoms, 4 bands): 7 s (87 irreducible k-points) and 9 s (210 irreducible k-points) on 4 vCPUs (AMD EPYC).", "Together these used 5.7 vCPU-minutes."]}}